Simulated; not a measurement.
{"formula": "La3Bi2S", "space_group": "P-3m1", "property": "optical response and colour of a metal", "method": {"name": "r²SCAN+rVV10", "program": "dft", "known_error": "In our tests on 21 metals, its reflectance near 633 nm missed the measured one by 4 percentage points in the median, but by 19 to 28 in copper, TiN and AuAl₂, and in an earlier test by 38 in VN."}, "notes": ["The spectrum is that of independent particles, without local fields or spin–orbit coupling. The free electrons' damping isn't calculated, but taken as 0.1 eV. The transitions between bands are smeared by 0.1 eV, and their lifetimes, which would smooth peaks and dips, are left out.", "A reflectance is a flat surface's at normal incidence, and the colour is that of its mirror reflection in daylight. They and ε are means over polarisations. The film is free-standing and has that mean ε, and the sunlight is AM1.5G. The sphere is far smaller than the wavelength, and a value for a range is a mean over photon energy.", "r²SCAN+rVV10 misplaces the f levels of La, so the transitions from or to them are unreliable.", "The lowest plasmon is taken as the first energy at which ε₁ rises through zero with an ε₂ under 2, or under 5 if that zero is sharp. The strongest peak of energy loss can lie far higher. Over 8 eV ε₁ often grazes zero, so the plasmon can be many eV wide, and another zero could have counted. Its energy hasn't been tested against measurement."], "structure": {"cell": {"a": 4.51, "c": 11.025}, "sites": [["La", "1a", 0, 0, 0], ["La", "2d", "1/3", "2/3", 0.3565], ["Bi", "2d", "1/3", "2/3", 0.8209], ["S", "1b", 0, 0, 0.5]], "relaxed_in": "r²SCAN+rVV10", "starting_structure": "a calculated one from the Open Quantum Materials Database"}, "values": {"unscreened_plasma_energy_of_free_electrons_eV": 2.67, "least_unscreened_plasma_energy_over_polarisations_eV": 2.07, "polarisation_of_plasmon_and_onset": "across c", "lowest_plasmon_eV": 11.16, "interband_onset_eV": 0.34, "reflectance_percent": {"450 nm": 35, "550 nm": 36, "633 nm": 35, "650 nm": 35}, "permittivity_at_633_nm": {"ε1": 8.2, "ε2": 8.8}, "interband_ε2": {"0.5 eV": 26, "0.75 eV": 10, "1 eV": 6.5, "1.25 eV": 5.5, "1.5 eV": 6.6, "2 eV": 8.6, "3 eV": 9.9, "5 eV": 8.7}, "colour_CIELAB": {"L*": 66, "a*": 0, "b*": 0, "C*": 0}, "sunlight_absorbed_by_an_opaque_piece_percent": 64, "daylight_through_a_10_nm_film_percent": 41, "width_of_hyperbolic_range_eV": 0.1, "absorption_of_a_small_sphere_in_water_um2_per_um3": {"400 to 700 nm": 12, "700 to 1350 nm": 6.5}, "mean_interband_ε2_from_800_to_2500_nm": 9.9}, "ground_state": {"method": "r²SCAN+rVV10", "program": "dft", "energy_above_hull_meV_per_atom": 55, "magnetic_order": "none"}, "notes_on_the_results": {"notes": ["The free electrons' plasma energy is 2.67 eV (2.9 across c and 2.1 along c). The plasmon is given for light polarised across c, where the crystal conducts best. That polarisation's ε₁ first rises through zero at 0.82 eV, but with an ε₂ of 7.2 that is too damped to count as a plasmon. The lowest zero that is sharp, or has little loss, is the plasmon at 11.16 eV.", "Up to 8 eV, the mean ε₂ of the transitions between bands has local peaks of 28 at 0.6 eV and 12 at 3.3 eV. For light polarised across c, the ε₂ of the transitions between bands first reaches 1 at 0.34 eV. A clear window, in which it stays under 1 just above the plasmon, is looked for only where the plasmon lies under 5 eV.", "Between 0.5 and 5 eV, a small sphere of it in water absorbs with its most prominent peak at 0.98 eV, where its cross-section for each volume is 9.3 μm² per μm³ and ε is −1.6 + 6.2i for the polarisation that absorbs most. By 5 eV that cross-section has risen further, to 46. The sphere's plasmon needs ε₁ near −3.5 and a small ε₂.", "From 0.34 eV to 0.44 eV the crystal is hyperbolic: ε₁ is negative for one polarisation and positive for another, and in both larger in size than ε₂. The loss matters least at 0.38 eV, where ε is −32 + 17i across c and 28 + 20i along c. Its lower end is set by the positive ε₁, and just beyond it ε is 12 + 14i along c. Its upper end is set by the positive ε₁, and just beyond it ε is 37 + 42i along c."]}, "run_times": {"this_property": ["r²SCAN+rVV10 single point with independent-particle optics (6 atoms, 400 k-points, 124 bands, k·p interpolation between the k-points): 56 s on 4 vCPUs (AMD EPYC)."]}}